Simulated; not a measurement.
{"formula": "CaAg3Sb2", "space_group": "Immm", "property": "Mössbauer parameters", "of": {"nucleus": "121Sb"}, "method": {"name": "r²SCAN", "program": "dft", "known_error": "In our tests its isomer shifts missed 16 measured ones by 0.5 mm/s on average, and its quadrupole couplings missed 83 measured ones of various elements, three of them Sb's, by 10% in the median."}, "notes": ["The parameters are for atoms at rest. Velocities are for the γ ray of 37.13 keV. The coupling is eQVzz, for the ground level's tabulated quadrupole moment Q of −543 mb (Stone, IAEA, INDC(NDS)-0833, 2021). A site's number counts its element's sites in the structure's order.", "The isomer shift is against InSb, from the density at the nucleus by a straight line that is fitted to the measured shifts of 16 sites. In our tests that line put InSb itself at +0.47 mm/s, and not at zero. How well it ranks similar crystals hasn't been tested.", "Spin–orbit coupling is left out, which can move the gradients at and beside Sb. In our tests it moved some heavy elements' by next to nothing, and Bi's in Bi₂Se₃ by over half."], "structure": {"cell": {"a": 4.659, "b": 8.52, "c": 14.229}, "sites": [["Ca", "4i", 0, 0, 0.1366], ["Ag", "4g", 0, 0.341, 0], ["Ag", "8l", 0, 0.2257, 0.3109], ["Sb", "4h", 0, 0.3318, 0.5], ["Sb", "4j", 0.5, 0, 0.3134]], "relaxed_in": "r²SCAN", "starting_structure": "a calculated one from the Alexandria database"}, "values": {"sites": {"Sb1": {"isomer_shift_mm_per_s": 0.66, "quadrupole_coupling_mm_per_s": -14.02, "Vzz_1e21_V_per_m2": 32.0, "asymmetry": 0.02, "Vzz_axis": "along b (towards a neighbouring Sb)"}, "Sb2": {"isomer_shift_mm_per_s": 0.19, "quadrupole_coupling_mm_per_s": -5.65, "Vzz_1e21_V_per_m2": 12.9, "asymmetry": 0.07, "Vzz_axis": "along b"}}, "mean_isomer_shift_mm_per_s": 0.42}, "ground_state": {"method": "r²SCAN", "program": "dft", "energy_above_hull_meV_per_atom": 86, "magnetic_order": "none"}, "notes_on_the_results": {"notes": ["By Löwdin's projections, Sb1's valence shell holds 1.66 s and 3.96 p electrons, of which the p orbital along the axis of Vzz holds 1.03 electrons, and the two across it 1.47 each on average; Sb2's valence shell holds 1.73 s and 4.09 p electrons, of which the p orbital along the axis of Vzz holds 1.29 electrons, and the two across it 1.40 each on average. These counts move charge from anions to cations, so they compare only between sites with like neighbours, and to about 0.03 electron. In our tests such counts followed large changes of a gradient, but not always those of about 10%. In a few test crystals an s electron was worth about −19 mm/s of shift, and a p electron +1."]}, "run_times": {"this_property": ["r²SCAN single point with electric field gradients, 2 runs (12 atoms): 7 s (324 k-points) and 20 s (768 k-points) on 16 vCPUs.", "r²SCAN single point (12 atoms, 324 k-points): 8 s on 16 vCPUs (AMD EPYC).", "Together these used 9.3 vCPU-minutes."]}}